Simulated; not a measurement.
{"formula": "PbWO4", "space_group": "P2_1/c", "property": "relaxed structure and formation energy", "method": {"name": "r²SCAN", "program": "dft", "known_error": "On oxides and halides in our tests, it missed measured formation enthalpies by 0.07 eV per atom and volumes by 1% on average. Its competing phases and elements may have used any of our builds. Put on one zero, their energies agreed within 0.13 meV per atom in nine of ten, but about one magnetic run in fifty ended in another state."}, "notes": ["The values with spin–orbit coupling rest on a further run, with no atom moved. All the others leave it out. In our tests on four compounds of Pb, formation energies lay 0.12 eV per atom below measured enthalpies on average without the coupling, and 0.03 below with it.", "The hull is built from a list of measured and predicted phases of these elements, in the same method. Most of those were relaxed by a learned potential and then loosely by DFT, which in a few left the potential's cell as it was.", "In our tests the cohesive energies of 22 transition metals missed by 0.4 eV per atom on average, and a compound carries its elements' errors in proportion.", "Without spin–orbit coupling, which lowers free atoms of Tl, Pb, Bi and Po, the cohesive energy is too high.", "A label such as Pb1 counts that element's sites, in the structure's order.", "The formation energy is relative to fcc Pb, bcc W and O₂ molecules.", "The relaxed crystal is itself among the listed phases, one from the Materials Project.", "In a wide-gap oxide of Ti, V, Nb, Ta, Mo or W, the gap in r²SCAN is typically 0 to 15% below the measured edge of absorption, by our tests.", "With spin–orbit coupling a gap in r²SCAN is usually too narrow, so it needn't be nearer the real one than the gap without."], "caution": "Some of these results are doubtful; see the notes after them.", "values": {"formation_energy_eV_per_atom": -2.062, "energy_above_hull_meV_per_atom": 23, "cohesive_energy_eV_per_atom": 5.75, "band_gap_eV": 3.35, "gap_is_direct": false, "least_direct_gap_eV": 3.44, "density_g_per_cm3": 8.93, "volume_Å3_per_atom": 14.1, "magnetic_order": "none", "formation_energy_with_spin_orbit_eV_per_atom": -1.994, "band_gap_with_spin_orbit_eV": 3.17, "least_direct_gap_with_spin_orbit_eV": 3.23, "dimensions_of_bonding": 3, "is_polar": false, "nearest_neighbours_Å": {"W–O": 1.75, "Pb–O": 2.38}, "neighbours": {"Pb1": "8 O at 2.38 to 2.96 Å [2 more O at 3.34 to 3.40 Å]", "Pb2": "7 O at 2.48 to 2.76 Å", "W1 and W2": "6 O at 1.75 to 2.28 Å [WO₆ octahedron, uneven bonds, angles 72 to 102°]", "O1 and O8": "2 W at 1.92 to 2.17 Å (105 to 108° apart) and 2 Pb at 2.47 to 2.69 Å", "O2": "1 W at 1.79 Å and 2 Pb at 2.53 and 2.87 Å", "O3": "2 W at 1.81 and 2.28 Å (160° apart) and 1 Pb at 2.82 Å", "O4": "1 W at 1.81 Å and 2 Pb at 2.47 and 2.62 Å", "O5": "2 W at 1.88 and 2.16 Å (141° apart) and 1 Pb at 2.38 Å", "O6": "1 W at 1.75 Å and 2 Pb at 2.65 and 2.96 Å", "O7": "1 W at 1.80 Å and 3 Pb (1 at 2.48, 1 at 2.76 and 1 at 2.81 Å)"}, "shortest_distances_of_other_pairs_Å": {"W–W": 3.19, "Pb–W": 3.44, "Pb–Pb": 3.79}, "lowest_mixture_of_other_formulas": [{"formula": "Pb2WO5", "space_group": "C2/m", "share_of_atoms": 0.667, "formation_energy_eV_per_atom": -1.872, "structure_is_from": "the Materials Project"}, {"formula": "WO3", "space_group": "Pbcn", "share_of_atoms": 0.333, "formation_energy_eV_per_atom": -2.313, "structure_is_from": "the Materials Project"}], "energy_above_that_mixture_meV_per_atom": -42}, "measured": ["Measured on PbWO4 (scheelite, I41/a): band gap 3.9 eV.", "Measured on PbWO4 (stolzite (scheelite type), I41/a): density 8.411 g/cm³ (298 K, X-ray density, X-ray diffraction).", "Measured on PbWO4 (scheelite, I41/a): density 8.3 g/cm³ (single crystal).", "Measured on PbWO4 (I41/a): density 8.52 g/cm³.", "Measured on PbWO4 (tetragonal, I41/a): formation enthalpy -1121.3 kJ/mol (298 K).", "Measured on PbWO4 (I41/a): formation enthalpy -1122 kJ/mol (298 K).", "Measured on PbWO4 (I41/a): formation enthalpy -1121 kJ/mol (298 K).", "Measured on PbWO4 (I41/a): optical gap 4.2 eV (room-temperature reflectance maximum).", "Measured on PbWO4 (I41/a): optical gap 4.3 eV (exciton peak from polarized reflectivity).", "Measured on PbWO4 (I41/a): volume 15.28 Å³/atom (diffraction).", "Measured on PbWO4 (I41/a): volume 14.91 Å³/atom (diffraction).", "Measured on PbWO4 (I41/a): volume 14.81 Å³/atom (290 K, diffraction)."], "structure": {"cell": {"a": 7.368, "b": 7.1, "c": 14.687, "beta": 118.26}, "sites": [["Pb", "4e", 0.0047, 0.1915, 0.3518], ["Pb", "4e", 0.4681, 0.0713, 0.8433], ["W", "4e", 0.0071, 0.6577, 0.4162], ["W", "4e", 0.4252, 0.0523, 0.5827], ["O", "4e", 0.1411, 0.5734, 0.577], ["O", "4e", 0.1678, 0.2582, 0.7104], ["O", "4e", 0.1708, 0.6383, 0.9684], ["O", "4e", 0.1656, 0.5065, 0.3837], ["O", "4e", 0.1985, 0.216, 0.5349], ["O", "4e", 0.3821, 0.7069, 0.8346], ["O", "4e", 0.3848, 0.5808, 0.1759], ["O", "4e", 0.4108, 0.132, 0.4407]], "relaxed_in": "r²SCAN", "before_relaxation": {"source": "a calculated one from the Materials Project", "space_group": "P2_1/c", "cell": {"a": 7.496, "b": 7.181, "c": 14.839, "beta": 119.99}, "sites": [["Pb", "4e", 0.0151, 0.2032, 0.346], ["Pb", "4e", 0.4805, 0.0393, 0.8544], ["W", "4e", 0.0024, 0.6673, 0.4188], ["W", "4e", 0.4338, 0.0422, 0.5868], ["O", "4e", 0.1394, 0.5767, 0.5814], ["O", "4e", 0.1522, 0.248, 0.7156], ["O", "4e", 0.1674, 0.6217, 0.9763], ["O", "4e", 0.1785, 0.5159, 0.3965], ["O", "4e", 0.2228, 0.2299, 0.5511], ["O", "4e", 0.3524, 0.6913, 0.8305], ["O", "4e", 0.4099, 0.5843, 0.1874], ["O", "4e", 0.4128, 0.1419, 0.4443]]}}, "notes_on_the_results": {"notes": ["DFT reaches this structure both by itself and after a learned potential has taken the relaxation's first steps. No distortion of lower symmetry was looked for, except any that an order of spins or orbitals brings, so the crystal may be unstable against one.", "Through its 8 O, Pb1 shares faces with 1 Pb and 1 W, edges with 2 Pb and 2 W, and corners with 5 W. Through its 7 O, Pb2 shares a face with 1 Pb, edges with 2 Pb and 1 W, and corners with 2 Pb and 7 W. Through its 6 O, W1 shares edges with 2 Pb and 1 W, and corners with 6 Pb and 2 W (W–O–W 141 to 160°). Through its 6 O, W2 shares a face with 1 Pb, edges with 1 Pb and 1 W, and corners with 6 Pb and 2 W (W–O–W 141 to 160°).", "The crystal lies 23 meV per atom above another structure of this formula, a measured one (COD 9009813) in space group I4_1/a. That structure has a formation energy of −2.085 eV per atom and 15.1 Å³ per atom, and is listed with 12 atoms in its primitive cell. On its own mesh of k-points, that structure's gap is 3.7 eV in r²SCAN.", "No moments survive from a start with parallel spins.", "The band gap is indirect, from Γ to a point near k = (0.45, 0.41, −0.22). The least direct gap lies at a point near k = (0.08, 0, 0.01). Here k is in the reciprocal axes of the conventional cell.", "Its band edges weren't searched for again with spin–orbit coupling, so its gap with that may be too wide."]}, "run_times": {"relaxation_and_ground_state": ["The learned potential PET-MAD, first guess at the structure, which DFT may not use (48 atoms): 15 s on 4 vCPUs (Intel Xeon).", "r²SCAN single point, 3 runs (48 atoms): from 11 s to 63 s (both of those: 18 k-points, spin-polarised) on 16 vCPUs, summing to 1.8 min.", "r²SCAN single point (48 atoms, 8 k-points): 33 s on 4 vCPUs (Intel Xeon).", "r²SCAN relaxation, 2 runs (48 atoms, 9 steps): 12 s (8 k-points) and 39 s (18 k-points) on 16 vCPUs.", "r²SCAN single point with band energies, 5 runs (48 atoms, 18 k-points): from 8 s (bands at 8 k-points) to 47 s (bands at 47 k-points) on 16 vCPUs, summing to 2.0 min.", "r²SCAN+SOC single point with band energies (48 atoms, 8 k-points, bands at 15 k-points): 78 s on 16 vCPUs (Intel Xeon).", "Together these used 98 vCPU-minutes."]}}